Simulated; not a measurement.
{"formula": "Yb2Pt2Pb", "space_group": "P4/mbm", "property": "optical response and colour of a metal", "method": {"name": "r²SCAN", "program": "dft", "known_error": "In our tests on 21 metals, its reflectance near 633 nm missed the measured one by 4 percentage points in the median, but by 19 to 28 in copper, TiN and AuAl₂, and in an earlier test by 38 in VN."}, "notes": ["The spectrum is that of independent particles, without local fields or spin–orbit coupling. The free electrons' damping isn't calculated, but taken as 0.1 eV. The transitions between bands are smeared by 0.1 eV, and their lifetimes, which would smooth peaks and dips, are left out.", "A reflectance is a flat surface's at normal incidence, and the colour is that of its mirror reflection in daylight. They and ε are means over polarisations. The film is free-standing and has that mean ε, and the sunlight is AM1.5G. The sphere is far smaller than the wavelength, and a value for a range is a mean over photon energy.", "Correlation, which makes the electrons of a narrow f band heavier, is left out, so the real plasma energies are probably lower. r²SCAN misplaces the f levels of Yb, so the transitions from or to them are unreliable.", "The lowest plasmon is taken as the first energy at which ε₁ rises through zero with an ε₂ under 2, or under 5 if that zero is sharp. The strongest peak of energy loss can lie far higher. Over 8 eV ε₁ often grazes zero, so the plasmon can be many eV wide, and another zero could have counted. Its energy hasn't been tested against measurement.", "The remaining notes are on the crystal's structure and ground state.", "r²SCAN binds trivalent Yb too weakly, by about 0.6 eV for each Yb atom beyond its usual error, and divalent YbCl₂ by 0.4, in our tests against measurement. It also puts Yb's filled 4f levels too high, which narrows the gap of a compound of divalent Yb or closes it."], "caution": "The crystal's structure or ground state is in some doubt; see the notes after the results.", "values": {"unscreened_plasma_energy_of_free_electrons_eV": 3.23, "least_unscreened_plasma_energy_over_polarisations_eV": 3.09, "polarisation_of_plasmon_and_onset": "none, as they are those of the mean ε", "lowest_plasmon_eV": 13.68, "interband_onset_eV": null, "reflectance_percent": {"450 nm": 55, "550 nm": 54, "633 nm": 56, "650 nm": 57}, "permittivity_at_633_nm": {"ε1": -4.1, "ε2": 18}, "interband_ε2": {"0.5 eV": 84, "0.75 eV": 93, "1 eV": 42, "1.25 eV": 25, "1.5 eV": 24, "2 eV": 18, "3 eV": 12, "5 eV": 6.4}, "plasmonic_quality_−ε1/ε2_at_633_nm": 0.22, "colour_CIELAB": {"L*": 79, "a*": 2, "b*": -1, "C*": 2}, "sunlight_absorbed_by_an_opaque_piece_percent": 37, "daylight_through_a_10_nm_film_percent": 26, "width_of_hyperbolic_range_eV": 0.0, "absorption_of_a_small_sphere_in_water_um2_per_um3": {"400 to 700 nm": 17, "700 to 1350 nm": 5.2}, "mean_interband_ε2_from_800_to_2500_nm": 51}, "structure": {"cell": {"a": 7.698, "c": 3.738}, "sites": [["Yb", "4g", 0.1692, 0.6692, 0], ["Pt", "4h", 0.3713, 0.8713, 0.5], ["Pb", "2b", 0, 0, 0.5]], "relaxed_in": "r²SCAN", "starting_structure": "a calculated one from the Materials Project"}, "ground_state": {"method": "r²SCAN", "program": "dft", "energy_above_hull_meV_per_atom": 13, "magnetic_order": "none", "kind_of_order_is_decided_in_this_method": false}, "notes_on_the_results": {"notes": ["The free electrons' plasma energy is 3.23 eV (3.3 across c and 3.1 along c). The mean ε₁ first rises through zero at 0.59 eV, but with an ε₂ of 85 that is too damped to count as a plasmon. The lowest zero that is sharp, or has little loss, is the plasmon at 13.68 eV.", "The mean ε₂ of the transitions between bands is already over 1 at 0.3 eV, the lowest energy that is looked at, so no onset is given. A clear window, in which it stays under 1 just above the plasmon, is looked for only where the plasmon lies under 5 eV.", "At 633 nm, by axis, ε is −4.9 + 22i across c and −2.4 + 11i along c. Depending on the polarisation, it reflects 60% across c and 49% along c, a contrast of 10 points by the unrounded values.", "The absorption of a small sphere of it in water has no strong, clear peak between 0.5 and 5 eV, but rises to 76 μm² per μm³ by 5 eV. The sphere's plasmon needs ε₁ near −3.5 and a small ε₂.", "From 6.46 eV to 7.38 eV, ε₁ is negative for one polarisation and positive for another, and that is the widest of several such stretches. But to count as hyperbolic it has to be larger in size than ε₂ in both, and no such range is 0.05 eV wide. Within that stretch it comes nearest at 7.04 eV, where ε is −0.84 + 3.8i across c and 0.75 + 4.4i along c.", "The remaining notes are on the crystal's structure and ground state.", "The crystal's relaxation began in space group P4_2/mnm with 20 atoms in the primitive cell, and ended within 0.03 Å of the higher symmetry of space group P4/mbm.", "The magnetic order is undecided, since the lowest states are too close to rank with confidence.", "Spin–orbit coupling takes the ground state's density of states at the Fermi level from 1.08 to 2.00 per eV per atom. So large a change may come from a sharp peak, and is then unreliable."]}, "run_times": {"this_property": ["r²SCAN single point with independent-particle optics (10 atoms, 256 k-points, 205 bands, k·p interpolation between the k-points): 2.7 min on 4 vCPUs (AMD EPYC)."]}}